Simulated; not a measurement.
{"formula": "CaPtAl", "space_group": "Pnma", "property": "dilute substitutional solute", "of": {"solute": "Sc"}, "method": {"name": "r²SCAN supercell, relaxed in a fixed cell and corrected for its strain", "program": "dft", "known_error": "In pure non-magnetic metals, plain r²SCAN missed 22 measured heats of solution by 0.13 eV on average and up to 0.5, 32 changes of volume by 0.6 Å³ and up to 3.8, with transition metals' the worst, and 18 bindings with a vacancy by 0.07 eV and up to 0.2, and all three heats at saturation were 0.3 to 0.7 eV too high; no compound was checked."}, "notes": ["One atom of Sc took the place of one of Ca or Al or Pt in a supercell of 48 atoms that repeats every 10.6 Å, and the atoms were relaxed in the fixed cell. Each of three unlike sites was calculated.", "The values leave out spin–orbit coupling."], "caution": "The crystal's structure or ground state is in some doubt; see the notes after the results.", "values": {"replaces": "Ca", "heat_of_solution_from_its_element_eV": -0.98, "chemical_potential_of_the_replaced_atom_for_that_heat_from_its_element_eV": -0.67, "heat_of_solution_at_saturation_eV": 0.28, "change_of_volume_Å3_per_solute_atom": -6.9}, "structure": {"cell": {"a": 7.142, "b": 4.278, "c": 7.814}, "sites": [["Ca", "4c", 0.0246, 0.25, 0.1754], ["Pt", "4c", 0.2866, 0.25, 0.8802], ["Al", "4c", 0.1409, 0.25, 0.5627]], "relaxed_in": "r²SCAN", "starting_structure": "a measured one from the Crystallography Open Database"}, "ground_state": {"method": "r²SCAN", "program": "dft", "energy_above_hull_meV_per_atom": 0, "magnetic_order": "none"}, "notes_on_the_results": {"notes": ["Its heat of solution on Ca is −0.98 eV, counted from hcp Sc (space group P6_3/mmc, ferromagnetic in r²SCAN, unlike the real metal; the moments lower that metal by about 40 meV per Sc atom), so dissolving it gives off heat. That is for the growth of the host that favours the solute most, with a chemical potential, counted from the element at 0 K, of −0.67 eV for Ca, in equilibrium with solid CaPt₂Al₂ from OQMD. The heat would be −0.46 eV on Al and 1.75 eV on Pt, in the growth that favours each. So those differences needn't be site preferences. The Sc prefers the site of Ca to that of Al by 0.52 eV where the host is grown poorest in Ca, the site of Ca to that of Al by 0.02 eV where it is poorest in Al, and the site of Ca to that of Al by 0.06 eV where it is poorest in Pt. At saturation the heat on Ca is 0.28 eV, with chemical potentials, counted from the elements at 0 K, of −0.68 eV for Sc and −0.08 eV for Ca, in equilibrium with solid ScPtAl (structure by analogy). That heat depends on how stable solid ScPtAl really is, for which only a predicted structure was used. The higher the heat at saturation, the less dissolves.", "With the Sc on Ca, relaxing moves the nearest atoms: 5 Pt by 0.09 Å inwards on average; 6 Al by 0.04 Å inwards on average; 2 Ca by under 0.01 Å. The Sc ends 0.08 Å off the site, and as nearest neighbours has 5 Pt at 2.82 to 3.09 Å, 6 Al at 3.07 to 3.35 Å and 2 Ca at 3.53 Å. By the cell's stress and the host's bulk modulus, each atom of Sc would shrink the crystal by 6.9 Å³, or 34% of a mean atom's volume. The Sc has next to no moment.", "On Al the Sc would change the volume by +9.0 Å³, and has 4 Pt at 2.61 to 2.78 Å and 2 Al at 3.11 Å. On Pt it would change the volume by +16.2 Å³, and has 4 Al at 2.76 to 2.90 Å and 5 Ca at 3.08 to 3.27 Å.", "No site between the atoms was calculated. Each cell was relaxed again after the Sc had been pushed 0.3 Å off its place, so that no symmetry could hold it. That gained no more than 0.02 eV. A lower form may still have been missed. Zero-point motion and the entropy of vibrations are left out.", "The remaining notes are on the crystal's structure and ground state.", "Learned potentials relaxed some other structures of this formula and put them higher, and DFT didn't calculate them, so one may still be lower."]}, "run_times": {"this_property": ["Choice of a supercell: 3 s on 16 vCPUs (AMD EPYC).", "r²SCAN single point, 9 runs: from 13 s (12 atoms, 768 k-points) to 2.3 min (48 atoms, 192 k-points) on 16 vCPUs (AMD EPYC), summing to 9.8 min.", "r²SCAN relaxation in a fixed cell, 9 runs (48 atoms, 16 k-points): from 23 s (4 steps) to 55 s (5 steps) on 16 vCPUs (AMD EPYC), summing to 5.4 min.", "Together these used 4.1 vCPU-hours.", "Its runs, timed or not, include those on the perfect crystal, but not any shared ones behind its elements' energies and its competing phases."]}}